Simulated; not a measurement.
{"material": "amorphous B₀.₅Ga₀.₅O₁.₂₉N₀.₁₄ on InGaP₂", "family": "amorphous insulators on silicon, germanium and other cubic channels", "design": {"channel": "InGaP2", "host": "Ga", "guest": "B", "share": 0.5, "nitrogen": 0.1}, "what": "one cell of amorphous B₀.₅Ga₀.₅O₁.₂₉N₀.₁₄", "formula": "Ga27B27N8O69", "method": "Quenched from the melt with the learned potential PET-MAD, which also gave the vibrations, and relaxed with its cell in r²SCAN (our DFT code). The gap with vibrations is from one snapshot, so its difference from the gap at rest is noisy. A gap is at Γ. It passes over one filled level for every 20 anions, and up to as many empty ones that are spread over fewer than ten atoms. The optical permittivity is from r²SCAN in VASP.", "check_against_measurements": {"summary": "This method failed its check, against internal photoemission from one group on 12 channels and photoemission from seven groups on silicon. Between channels, a change in the insulator's conduction edge over the channel's valence edge was 0.68 eV off (root mean square), where 0.5 was allowed and predicting no change gives 0.70. A change of insulator was 0.69 eV off for electrons, against 0.64, and 0.87 for holes, against 0.92. Without silica, both were about twice as far off as predicting no change. Against internal photoemission, the conduction edges of insulators other than silica lay 0.5 eV too low on silicon, on average, and 0.5 eV too high on germanium. Barriers for holes were 0.7 eV too high on average, and Al₂O₃'s and HfO₂'s on silicon 0.9 to 2.3 eV too high. Nine of the alloy channels weren't compared, SiGe among them. The channel's gap, which the barrier for electrons subtracts, is unchecked, as are the density, the permittivity and the bonds.", "properties": {}}, "caveats": ["By our own rule, a cell is partly crystallised if its cations' strongest Bragg peak is over half a perfect crystal's. Glassy ones have 0.15 to 0.4 of it, and some lie between.", "The hybrid's gaps of these glasses can miss those of real films by about 2 eV either way. Silica's is 9.9 eV against a measured 8.9 (Afanas'ev and Stesmans, 2000)."], "quench_ps": 14.1, "partly_crystallised": false, "density_g_cm3": 3.273, "optical_permittivity_zz": 2.769, "gap_ev": {"r2scan": 3.689, "hse06": 4.87, "dielectric_dependent_pbe0": 6.749, "dielectric_dependent_pbe0_with_vibrations": 6.559}, "cations": {"B": {"anions_around": 2.963, "median_bond_angstrom": 1.379}, "Ga": {"anions_around": 4.333, "median_bond_angstrom": 1.884}}, "largest_force_left_ev_angstrom": 0.038, "structure_from_learned_potential": {"lattice_angstrom": [[12.069, 0.0, 0.0], [0.0, 12.069, 0.0], [0.0, 0.0, 12.069]], "sites_fractional": [["Ga", 0.7574, 0.4894, 0.8697], ["O", 0.5627, 0.9759, 0.0794], ["Ga", 0.4897, 0.8784, 0.982], ["Ga", 0.9115, 0.7262, 0.9037], ["O", 0.8542, 0.3811, 0.8032], ["O", 0.0965, 0.2634, 0.5733], ["B", 0.9831, 0.2538, 0.5475], ["O", 0.0113, 0.7699, 0.0054], ["N", 0.2962, 0.7157, 0.2548], ["O", 0.9494, 0.0241, 0.6324], ["Ga", 0.7954, 0.0667, 0.9266], ["Ga", 0.6801, 0.9281, 0.1723], ["B", 0.3762, 0.692, 0.7494], ["N", 0.3388, 0.6612, 0.4618], ["O", 0.0205, 0.2999, 0.8738], ["O", 0.4495, 0.4059, 0.2214], ["Ga", 0.8058, 0.6701, 0.679], ["B", 0.2581, 0.8709, 0.0507], ["O", 0.2608, 0.8318, 0.5519], ["O", 0.0695, 0.5146, 0.5022], ["O", 0.964, 0.6022, 0.6376], ["Ga", 0.3803, 0.5269, 0.5341], ["Ga", 0.2629, 0.0827, 0.7937], ["O", 0.7604, 0.479, 0.0157], ["Ga", 0.18, 0.2663, 0.2997], ["Ga", 0.483, 0.4903, 0.78], ["B", 0.1633, 0.102, 0.1645], ["N", 0.1115, 0.1117, 0.2752], ["O", 0.5655, 0.4733, 0.0127], ["O", 0.6409, 0.9644, 0.3103], ["Ga", 0.9662, 0.0521, 0.2939], ["B", 0.3129, 0.3748, 0.8873], ["O", 0.3197, 0.6651, 0.6524], ["O", 0.4995, 0.8973, 0.6345], ["B", 0.6842, 0.9092, 0.3984], ["O", 0.9155, 0.3361, 0.5745], ["O", 0.3673, 0.8588, 0.06], ["O", 0.2033, 0.8899, 0.9563], ["O", 0.9557, 0.1586, 0.4898], ["Ga", 0.421, 0.2667, 0.4429], ["O", 0.1217, 0.0651, 0.868], ["O", 0.1097, 0.109, 0.0637], ["O", 0.7087, 0.7848, 0.1383], ["N", 0.5641, 0.2517, 0.3722], ["O", 0.7772, 0.7822, 0.9513], ["Ga", 0.6485, 0.4525, 0.6274], ["B", 0.5889, 0.9621, 0.5943], ["Ga", 0.8866, 0.9166, 0.7152], ["O", 0.3934, 0.801, 0.7724], ["O", 0.8466, 0.142, 0.2633], ["Ga", 0.0803, 0.7423, 0.1347], ["B", 0.1638, 0.1111, 0.9642], ["B", 0.0028, 0.6104, 0.5332], ["O", 0.9483, 0.9731, 0.4366], ["B", 0.2819, 0.6476, 0.1481], ["B", 0.3051, 0.7287, 0.5531], ["Ga", 0.146, 0.4118, 0.6014], ["O", 0.2952, 0.9076, 0.3238], ["O", 0.4783, 0.2179, 0.1113], ["Ga", 0.4315, 0.4728, 0.0783], ["O", 0.0685, 0.4292, 0.7323], ["Ga", 0.2127, 0.1664, 0.5404], ["O", 0.4511, 0.2336, 0.5914], ["O", 0.0587, 0.5611, 0.3121], ["O", 0.9797, 0.8359, 0.8086], ["B", 0.9034, 0.9849, 0.0893], ["B", 0.6627, 0.4517, 0.0696], ["O", 0.2771, 0.0913, 0.1693], ["O", 0.8558, 0.608, 0.8244], ["N", 0.2867, 0.1952, 0.4038], ["B", 0.0976, 0.3671, 0.8265], ["B", 0.473, 0.874, 0.7423], ["O", 0.2006, 0.3692, 0.8679], ["B", 0.0806, 0.4814, 0.3872], ["B", 0.3931, 0.1965, 0.6771], ["N", 0.7908, 0.0329, 0.0955], ["O", 0.2748, 0.1943, 0.679], ["O", 0.6752, 0.7257, 0.7306], ["O", 0.2566, 0.9626, 0.7022], ["O", 0.8553, 0.1961, 0.8788], ["O", 0.1089, 0.3765, 0.3745], ["Ga", 0.8924, 0.8185, 0.4641], ["O", 0.3482, 0.3692, 0.9965], ["Ga", 0.3259, 0.2321, 0.0858], ["O", 0.3866, 0.3787, 0.8038], ["B", 0.777, 0.1244, 0.1791], ["B", 0.9499, 0.0494, 0.5242], ["N", 0.9825, 0.6906, 0.451], ["Ga", 0.9129, 0.4524, 0.6747], ["Ga", 0.0583, 0.9093, 0.9221], ["O", 0.642, 0.1278, 0.912], ["O", 0.5062, 0.5047, 0.6218], ["B", 0.9079, 0.2882, 0.8537], ["O", 0.4279, 0.1354, 0.769], ["O", 0.6765, 0.3329, 0.5356], ["B", 0.2425, 0.9363, 0.5943], ["B", 0.434, 0.4707, 0.3128], ["O", 0.2867, 0.42, 0.5817], ["B", 0.018, 0.6662, 0.3397], ["Ga", 0.5807, 0.1241, 0.0523], ["B", 0.6933, 0.7694, 0.0302], ["O", 0.1975, 0.8595, 0.1534], ["O", 0.271, 0.1504, 0.9498], ["N", 0.5338, 0.9242, 0.835], ["O", 0.4198, 0.4232, 0.4155], ["B", 0.3549, 0.6604, 0.3438], ["O", 0.0074, 0.7456, 0.2634], ["O", 0.7695, 0.8365, 0.3837], ["Ga", 0.2533, 0.0496, 0.3357], ["O", 0.7788, 0.5265, 0.6221], ["O", 0.1796, 0.6368, 0.104], ["O", 0.9626, 0.952, 0.1765], ["O", 0.6779, 0.1789, 0.1617], ["O", 0.5929, 0.7631, 0.9751], ["Ga", 0.5701, 0.0713, 0.7885], ["O", 0.7731, 0.9587, 0.8115], ["O", 0.6391, 0.927, 0.5013], ["O", 0.3696, 0.6034, 0.0968], ["B", 0.267, 0.8298, 0.2501], ["O", 0.2055, 0.0154, 0.5167], ["O", 0.2314, 0.3119, 0.1703], ["B", 0.6275, 0.2905, 0.4529], ["O", 0.6247, 0.0533, 0.6495], ["Ga", 0.5762, 0.2952, 0.2193], ["O", 0.6682, 0.4035, 0.1708], ["O", 0.6337, 0.4543, 0.7843], ["Ga", 0.671, 0.8309, 0.834], ["O", 0.936, 0.9847, 0.9796], ["O", 0.4308, 0.582, 0.3052], ["O", 0.854, 0.8059, 0.6146], ["O", 0.4147, 0.6157, 0.8202]]}, "structure_after_r2scan": {"lattice_angstrom": [[12.272, -0.16, -0.048], [-0.16, 11.799, 0.005], [-0.048, 0.005, 11.881]], "sites_fractional": [["Ga", 0.7615, 0.4899, 0.8654], ["O", 0.5638, 0.9685, 0.0779], ["Ga", 0.4891, 0.8645, 0.9828], ["Ga", 0.9086, 0.7331, 0.903], ["O", 0.8623, 0.3848, 0.8044], ["O", 0.0995, 0.2668, 0.5842], ["B", 0.9907, 0.263, 0.5458], ["O", 0.0191, 0.7686, 0.9972], ["N", 0.2982, 0.7152, 0.2546], ["O", 0.9389, 0.0422, 0.6329], ["Ga", 0.7935, 0.0698, 0.9293], ["Ga", 0.6787, 0.9234, 0.174], ["B", 0.3724, 0.6751, 0.7586], ["N", 0.3438, 0.6626, 0.4647], ["O", 0.0282, 0.3093, 0.8784], ["O", 0.4543, 0.4092, 0.2182], ["Ga", 0.8065, 0.6746, 0.6735], ["B", 0.2575, 0.8758, 0.0485], ["O", 0.251, 0.8256, 0.554], ["O", 0.0798, 0.5306, 0.5041], ["O", 0.965, 0.6139, 0.6344], ["Ga", 0.3857, 0.5262, 0.5369], ["Ga", 0.2654, 0.076, 0.8005], ["O", 0.7561, 0.4909, 0.0137], ["Ga", 0.1862, 0.2729, 0.3065], ["Ga", 0.4916, 0.4743, 0.7828], ["B", 0.1581, 0.1098, 0.1643], ["N", 0.1089, 0.1201, 0.2765], ["O", 0.5637, 0.4698, 0.0035], ["O", 0.6334, 0.9607, 0.3117], ["Ga", 0.963, 0.0651, 0.2949], ["B", 0.3184, 0.3677, 0.8812], ["O", 0.3179, 0.66, 0.6571], ["O", 0.489, 0.8742, 0.6377], ["B", 0.6758, 0.899, 0.3979], ["O", 0.926, 0.3482, 0.5677], ["O", 0.3641, 0.8591, 0.0567], ["O", 0.2026, 0.9043, 0.9552], ["O", 0.963, 0.1686, 0.4811], ["Ga", 0.4214, 0.2638, 0.4482], ["O", 0.1164, 0.0723, 0.8644], ["O", 0.1051, 0.1227, 0.0626], ["O", 0.7038, 0.7765, 0.1421], ["N", 0.5592, 0.2486, 0.3712], ["O", 0.7752, 0.7806, 0.9539], ["Ga", 0.6523, 0.4524, 0.623], ["B", 0.5772, 0.939, 0.5915], ["Ga", 0.8806, 0.9262, 0.7123], ["O", 0.3965, 0.7835, 0.7944], ["O", 0.8424, 0.1504, 0.2636], ["Ga", 0.088, 0.7311, 0.1258], ["B", 0.1585, 0.1203, 0.9619], ["B", 0.0055, 0.6213, 0.5298], ["O", 0.945, 0.9791, 0.4359], ["B", 0.2912, 0.6497, 0.144], ["B", 0.3037, 0.7264, 0.557], ["Ga", 0.1511, 0.4219, 0.6037], ["O", 0.2871, 0.9078, 0.3289], ["O", 0.4767, 0.2145, 0.1071], ["Ga", 0.4338, 0.4778, 0.073], ["O", 0.0713, 0.4433, 0.7336], ["Ga", 0.2114, 0.1675, 0.5496], ["O", 0.4545, 0.2347, 0.5981], ["O", 0.0551, 0.5589, 0.3086], ["O", 0.973, 0.8458, 0.8052], ["B", 0.9009, 0.9862, 0.0918], ["B", 0.66, 0.455, 0.0641], ["O", 0.269, 0.0938, 0.17], ["O", 0.8571, 0.6116, 0.82], ["N", 0.2852, 0.194, 0.4115], ["B", 0.104, 0.3751, 0.8239], ["B", 0.4702, 0.8591, 0.7497], ["O", 0.2111, 0.3712, 0.8469], ["B", 0.086, 0.4882, 0.3906], ["B", 0.396, 0.1958, 0.6851], ["N", 0.7889, 0.0313, 0.0971], ["O", 0.2799, 0.1906, 0.6861], ["O", 0.6774, 0.7227, 0.7279], ["O", 0.2575, 0.9517, 0.7108], ["O", 0.8623, 0.2034, 0.8952], ["O", 0.1203, 0.3828, 0.3866], ["Ga", 0.8896, 0.8226, 0.4562], ["O", 0.342, 0.3745, 0.9953], ["Ga", 0.3265, 0.2343, 0.0886], ["O", 0.4002, 0.3535, 0.8069], ["B", 0.773, 0.1263, 0.179], ["B", 0.9478, 0.0594, 0.5221], ["N", 0.98, 0.6965, 0.442], ["Ga", 0.9186, 0.4612, 0.6747], ["Ga", 0.0569, 0.9178, 0.9203], ["O", 0.6433, 0.1285, 0.9083], ["O", 0.5119, 0.5022, 0.6225], ["B", 0.9161, 0.2947, 0.8607], ["O", 0.4304, 0.1258, 0.7729], ["O", 0.6791, 0.3269, 0.5348], ["B", 0.2351, 0.9307, 0.601], ["B", 0.4365, 0.4728, 0.3118], ["O", 0.2905, 0.4189, 0.5885], ["B", 0.0133, 0.6662, 0.3305], ["Ga", 0.578, 0.1204, 0.0482], ["B", 0.6908, 0.7607, 0.0319], ["O", 0.1976, 0.8579, 0.1517], ["O", 0.2673, 0.154, 0.9504], ["N", 0.5356, 0.9164, 0.8364], ["O", 0.4184, 0.422, 0.4146], ["B", 0.3585, 0.6626, 0.345], ["O", 0.0031, 0.7397, 0.2462], ["O", 0.7662, 0.8372, 0.3779], ["Ga", 0.2444, 0.0503, 0.339], ["O", 0.7822, 0.5275, 0.6173], ["O", 0.1919, 0.6328, 0.0947], ["O", 0.9602, 0.9585, 0.1811], ["O", 0.6746, 0.1779, 0.1601], ["O", 0.5927, 0.751, 0.9739], ["Ga", 0.5705, 0.0651, 0.784], ["O", 0.769, 0.9628, 0.8103], ["O", 0.6231, 0.895, 0.4992], ["O", 0.3816, 0.6135, 0.094], ["B", 0.2639, 0.8291, 0.2509], ["O", 0.1936, 0.0129, 0.5277], ["O", 0.2436, 0.3208, 0.1787], ["B", 0.6267, 0.2845, 0.4518], ["O", 0.6143, 0.0368, 0.6403], ["Ga", 0.5734, 0.2945, 0.217], ["O", 0.6654, 0.4062, 0.167], ["O", 0.6405, 0.4437, 0.7811], ["Ga", 0.6706, 0.8283, 0.8341], ["O", 0.9334, 0.9851, 0.9814], ["O", 0.4352, 0.5867, 0.3062], ["O", 0.851, 0.8133, 0.6082], ["O", 0.4056, 0.5887, 0.8225]]}, "run_times": ["r²SCAN and HSE06 on the channel's crystal in our DFT code (8 atoms): 85 s on 16 vCPUs (Intel Xeon).", "melt, quench and vibrations of the glass with PET-MAD, 6 runs (131 atoms): 3,171 to 3,318 s each on 4 vCPUs (AMD EPYC).", "r²SCAN relaxation of the glass in our DFT code, 6 runs (131 atoms): 313 to 1,326 s each on 16 vCPUs (Intel Xeon).", "levels of the glass in our DFT code, once with HSE06 and twice with dielectric-dependent PBE0, 6 runs (131 atoms): 345 to 1,066 s each on 16 vCPUs (AMD EPYC, Intel Xeon).", "melt and quench of the insulator on the channel with PET-MAD, 10 runs (265 atoms): 756 to 1,950 s each on 16 vCPUs (AMD EPYC, Intel Xeon).", "r²SCAN relaxation of the stack in our DFT code, 10 runs (265 atoms): 202 to 1,606 s each on 16 vCPUs (AMD EPYC, Intel Xeon)."]}